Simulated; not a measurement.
{"formula": "LiYbFeF6", "space_group": "P-1", "property": "altermagnetism and spin splitting", "method": {"name": "r²SCAN+U (U = 2.5 eV on Fe)", "program": "dft", "known_error": "Its classing of a given order agreed with a second analysis for all 137 antiferromagnets in our tests, so it is as sure as the calculated order and structure."}, "notes": ["These values belong to the calculated collinear order, which may well not be the real one, and another order would have others.", "The values leave out spin–orbit coupling.", "The remaining notes are on the crystal's structure and ground state.", "The crystal's structure is within 0.1 Å of space group P-31c.", "r²SCAN binds trivalent Yb too weakly, by about 0.6 eV for each Yb atom beyond its usual error, and divalent YbCl₂ by 0.4, in our tests against measurement. It also puts Yb's filled 4f levels too high, which narrows the gap of a compound of divalent Yb or closes it.", "Beside the open 4f shell of trivalent Ce, Eu or Yb, the gap in r²SCAN+U usually opens at the 4f levels, and was 4 to 8 times too narrow in our tests on five oxides.", "r²SCAN+U can choose the wrong magnetic order, or give one to a crystal that really has none.", "With a U, an order of the d orbitals can distort a crystal far more than it really does."], "caution": "The crystal's structure or ground state is in some doubt; see the notes after the results.", "structure": {"cell": {"a": 5.11, "b": 5.141, "c": 9.705, "alpha": 89.83, "beta": 89.95, "gamma": 60.33}, "sites": [["Li", "2i", 0.3353, 0.3293, 0.2502], ["Yb", "1a", 0, 0, 0], ["Yb", "1b", 0, 0, 0.5], ["Fe", "2i", 0.3344, 0.3324, 0.7504], ["F", "2i", 0.0023, 0.3422, 0.3665], ["F", "2i", 0.0035, 0.345, 0.8654], ["F", "2i", 0.3397, 0.0074, 0.134], ["F", "2i", 0.3437, 0.6584, 0.8664], ["F", "2i", 0.3455, 0.6584, 0.3647], ["F", "2i", 0.348, 0.9945, 0.6338]], "relaxed_in": "r²SCAN+U (U = 2.5 eV on Fe)", "starting_structure": "a guess, made by putting other elements into another crystal's structure, and relaxing or resizing it with learned potentials"}, "values": {"is_altermagnet": false, "largest_spin_moment_within_a_sphere_μB": 3.64, "best_other_order_less_best_altermagnet_meV_per_magnetic_atom": -5.5}, "ground_state": {"method": "r²SCAN+U", "program": "dft", "energy_above_hull_meV_per_atom": 37, "magnetic_order": "antiferromagnetic", "kind_of_order_is_decided_in_this_method": false}, "notes_on_the_results": {"notes": ["In the calculated order, Fe spins are opposed in all of the Fe–Fe pairs at 5.11 Å and in half at 5.15 Å. In the calculated order, Yb spins are parallel out to 4.85 Å, and opposed in all of the Yb1–Yb1 pairs at 5.11 Å and in all of the Yb2–Yb2 pairs at 5.11 Å. An element's sites are numbered as they come in the structure. The real crystal's pattern can be another.", "It isn't an altermagnet, since a translation takes one spin's atoms to the other's, which makes the two spins' bands the same at every k-point. Of the orders that were searched, the best altermagnet lies 5.5 meV per Yb or Fe atom higher. That compares the best order of each sort on the structure and k-points of the search's rougher runs, and so leaves out what each gains by relaxing.", "The remaining notes are on the crystal's structure and ground state.", "The crystal's relaxation began in space group P-31c with 18 atoms in the primitive cell, and didn't keep that symmetry.", "The magnetic order is undecided, since the lowest states are too close to rank with confidence."]}}